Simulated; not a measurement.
{"formula": "ZnFeNpO6", "space_group": "P-31c", "property": "effective masses", "method": {"name": "r²SCAN+U without spin–orbit coupling or phonons, as the bare bands' conductivity masses, averaged over each edge's carriers at 300 K", "program": "The DFT code and BoltzTraP2 26.3.1"}, "notes": ["A carrier's mass is the harmonic mean over directions.", "The distance to the next band is the least at one k-point, among the states within 0.1 eV of the edge.", "The masses are averaged over magnetic domains.", "The moments are held in their order, which a real crystal may have lost at 300 K. Another order, even of nearly the same energy, can halve or double a heavy mass.", "Values are capped at 50 mₑ. A heavier mass is only rough, and the interpolation's noise can make it far too light.", "These masses can depend strongly on the U, and with the same U two codes differed by a quarter in one of our tests. Real carriers in such a crystal may hop as small polarons, which are left out.", "In reality an actinide's 5f bands are much changed by spin–orbit coupling and by correlation, which are left out, so the figures for any edge that is made of them are only a rough guide.", "The remaining notes are on the crystal's structure and ground state.", "In our tests on oxides, the gap in r²SCAN with a U missed measured ones by 0.5 eV on average, and was about as often too wide as too narrow.", "With spin–orbit coupling a gap in r²SCAN+U is usually too narrow, so it needn't be nearer the real one than the gap without.", "r²SCAN+U can choose the wrong magnetic order, or give one to a crystal that really has none."], "caution": "Some of these results are doubtful; see the notes after them.", "structure": {"cell": {"a": 5.164, "c": 8.951}, "sites": [["Zn", "2c", "1/3", "2/3", 0.25], ["Fe", "2b", 0, 0, 0], ["Np", "2d", "2/3", "1/3", 0.25], ["O", "12i", 0.0114, 0.3338, 0.627]], "relaxed_in": "r²SCAN+U (U = 2.5 eV on Fe)", "starting_structure": "a calculated one from the Alexandria database"}, "values": {"electron_mass_mₑ": "over 50", "electron_masses_by_direction_mₑ": {"in the ab plane": "over 50", "along c": "over 50"}, "electron_density_of_states_mass_mₑ": "over 50", "distance_to_the_next_conduction_band_of_its_spin_eV": 0.0, "hole_mass_mₑ": 6.1, "hole_masses_by_direction_mₑ": {"in the ab plane": 5.3, "along c": 8.7}, "hole_density_of_states_mass_mₑ": 12, "effective_density_of_valence_states_at_300_K_per_cm3": 1.1e+21, "distance_to_the_next_valence_band_of_its_spin_eV": 0.0}, "ground_state": {"method": "r²SCAN+U", "program": "dft", "energy_above_hull_meV_per_atom": 128, "magnetic_order": "antiferromagnetic"}, "notes_on_the_results": {"notes": ["Electrons: 180 mₑ in the ab plane and 1700 along c, with a harmonic mean of 260. Their density-of-states mass, with all bands and valleys, is 52 mₑ. At the edge's own wavevector, the next band of its spin lies 0.01 eV higher. Among the states within 0.1 eV of the edge, that vertical distance falls to zero.", "The gap of these bands, 0.95 eV, is well under HSE06's, 2.54, but HSE06 can overstate the gaps of such compounds, so either may be the nearer.", "The magnetic cell is twice as large as the crystal's primitive cell. That folds the bands, so the next band can be the same one, brought from another wavevector.", "The remaining notes are on the crystal's structure and ground state.", "The ground state's band edges weren't searched for again with spin–orbit coupling, so its gap with that may be too wide."], "on_the_method": {"known_error": "We have no test on magnets or on bands as narrow as its electrons' and holes', whose masses depend strongly on the functional and the U, and whose real carriers often hop as small polarons."}}, "run_times": {"this_property": ["r²SCAN+U single point with band energies, 9 runs (36 atoms, 160 k-points, spin-polarised): from 1.9 min (bands at 1 k-point) to 10 min (bands at 160 k-points) on 16 vCPUs (Intel Xeon), summing to 58 min.", "BoltzTraP2, band interpolation and Boltzmann transport (36 atoms, 24 bands, 703 irreducible k-points): 30 s on 4 vCPUs (Intel Xeon).", "Together these used 15 vCPU-hours."]}}